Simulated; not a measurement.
{"formula": "SrGa2Cl8", "space_group": "P2/c", "property": "band gap", "method": {"name": "HSE06, without phonons or spin–orbit coupling, but for the values that name the coupling", "program": "dft"}, "values": {"band_gap_eV": 5.7, "gap_type": "direct", "valence_top_at": "Γ", "conduction_bottom_at": "Γ", "least_direct_gap_eV": 5.7, "band_gap_with_spin_orbit_eV": 5.69}, "structure": {"cell": {"a": 6.696, "b": 6.976, "c": 12.892, "beta": 92.33}, "sites": [["Sr", "2e", 0, 0.1748, 0.25], ["Ga", "4g", 0.18, 0.2536, 0.9131], ["Cl", "4g", 0.1289, 0.1637, 0.6197], ["Cl", "4g", 0.231, 0.3357, 0.0755], ["Cl", "4g", 0.2694, 0.4964, 0.3242], ["Cl", "4g", 0.3534, 0.002, 0.8695]], "relaxed_in": "r²SCAN+rVV10", "starting_structure": "a guess, made by putting other elements into another crystal's structure, and relaxing or resizing it with learned potentials"}, "ground_state": {"method": "r²SCAN+rVV10", "program": "dft", "energy_above_hull_meV_per_atom": 0, "band_gap_eV": 4.78, "magnetic_order": "none"}, "notes_on_the_results": {"notes": ["The gap with spin–orbit coupling is HSE06's, less the 0.01 eV that the coupling takes from the gap in r²SCAN on this structure."], "on_the_method": {"known_error": "In our tests on ten ionic halides to which it gave 4 to 6 eV, HSE06 was 1.1 to 2.6 eV narrower than the measured band gap."}}, "run_times": {"this_property": ["HSE06 single point with band energies (22 atoms, 8 k-points, bands at 4 k-points): 35 s on 16 vCPUs (Intel Xeon).", "r²SCAN single point (22 atoms, 18 k-points): 19 s on 4 vCPUs (Intel Xeon).", "r²SCAN single point (22 atoms, 64 k-points): 20 s on 16 vCPUs (Intel Xeon).", "r²SCAN single point with band energies, 2 runs (22 atoms, 18 k-points): 13 s (bands at 12 k-points) and 34 s (bands at 66 k-points) on 16 vCPUs (Intel Xeon).", "r²SCAN+SOC single point with band energies (22 atoms, 18 k-points, with a search for the band edges over many further k-points): 37 s on 16 vCPUs (Intel Xeon).", "Together these used 38 vCPU-minutes.", "Of these, the runs added for a study of the band edges with spin–orbit coupling (methods run: r²SCAN, r²SCAN+SOC) used 29 vCPU-minutes.", "A calculation may also rest on runs that weren't added for it."]}}